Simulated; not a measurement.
{"formula": "Ba2Ti6O11N2", "space_group": "Cm", "property": "spin–orbit splittings at the band edges", "method": {"name": "r²SCAN with spin–orbit coupling", "program": "dft", "known_error": "In our tests on 11 semiconductors with no atom heavier than tellurium, r²SCAN's split-off energies were typically 5% under the measured ones (in Carrier and Wei, arXiv:cond-mat/0403409), while its gaps are usually too narrow, and its spin splittings have had only one test against measurement (Sakano et al., arXiv:1205.3005)."}, "notes": ["The bands, and so the gap, were made self-consistent with spin–orbit coupling, with no atom moved.", "Coordinates of k are in the reciprocal axes of the conventional cell.", "The remaining notes are on the crystal's structure and ground state.", "The gap in r²SCAN is typically 20 to 30% too narrow, by our tests."], "structure": {"cell": {"a": 15.221, "b": 3.918, "c": 9.153, "beta": 98.54}, "sites": [["Ba", "2a", 0, 0, 0], ["Ba", "2a", 0.1007, 0, 0.5428], ["Ti", "2a", 0.3035, 0, 0.9874], ["Ti", "2a", 0.3852, 0, 0.3248], ["Ti", "2a", 0.4328, 0, 0.6761], ["Ti", "2a", 0.6764, 0, 0.8675], ["Ti", "2a", 0.7252, 0, 0.1939], ["Ti", "2a", 0.7892, 0, 0.532], ["O", "2a", 0.2544, 0, 0.1976], ["O", "2a", 0.3127, 0, 0.5251], ["O", "2a", 0.3874, 0, 0.8526], ["O", "2a", 0.427, 0, 0.1545], ["O", "2a", 0.4799, 0, 0.4708], ["O", "2a", 0.5491, 0, 0.7625], ["O", "2a", 0.6231, 0, 0.0645], ["O", "2a", 0.687, 0, 0.3836], ["O", "2a", 0.7191, 0, 0.6717], ["O", "2a", 0.8534, 0, 0.3375], ["O", "2a", 0.9146, 0, 0.6504], ["N", "2a", 0.19, 0, 0.8693], ["N", "2a", 0.79, 0, 0.0114]], "relaxed_in": "r²SCAN", "starting_structure": "a calculated one from the Materials Project"}, "values": {"r²SCAN_gap_without_the_coupling_eV": 2.19, "r²SCAN_gap_with_the_coupling_eV": 2.19, "valence_top_at": "near k = (0.08, 0.08, −0.5)", "conduction_bottom_at": "Γ", "valence_spin_splitting_meV": 10, "conduction_spin_splitting_meV": 0, "conduction_spin_splitting_coefficient_α_eV_Å": "under 0.05"}, "ground_state": {"method": "r²SCAN", "program": "dft", "energy_above_hull_meV_per_atom": 17, "magnetic_order": "none"}, "notes_on_the_results": {"notes": ["Without the coupling, neither edge is a threefold level that lies clear of the other bands, so no split-off energy is given.", "Spins at the valence edge: the band's two branches lie 10 meV apart. The edge lies 0.138 Å⁻¹ from the zone-boundary point k = (0, 0, 0.5), where time reversal makes them meet, and 50 meV higher than the band there. That is more than the splitting, so the edge has been moved by something else, and no linear coefficient describes it. Close to that point the band's branches part by 2αk, with α of 0.06 eV Å along [0 1 0] and next to nothing across it, which doesn't count as the edge's.", "Spins at the conduction edge: the band's two branches lie within 1 meV of each other. Near Γ they have no splitting that is linear in k, or one with a coefficient under 0.05 eV Å. The fit gives about 0.012, which is too small to be resolved here."]}, "run_times": {"this_property": ["r²SCAN+SOC single point with band energies (21 atoms, 36 k-points, with a search for the band edges over many further k-points): 85 s on 16 vCPUs (AMD EPYC)."]}}